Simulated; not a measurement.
{"formula": "Ca2Mg2As2O", "space_group": "I4/mmm", "property": "electronic permittivity and Born charges", "method": {"name": "HSE06 perturbation theory, with the ions held, on the structure from r²SCAN", "program": "dft", "known_error": "In our tests of HSE06 on 19 crystals without moments, the electronic permittivity was typically 2% from the measured one, and at worst 35% too low."}, "notes": ["The indices and the reflectance, at normal incidence, hold well below the gap and above the vibrations, and the polarisability is by Clausius and Mossotti's relation. A single permittivity is a mean over directions, and the single index and the reflectance follow from the mean electronic permittivity. The principal indices are listed lowest first, and the birefringence is their spread.", "Tensors have x along a and y in the plane of a and b, and a Born tensor is that of the atom at its site's listed position, with a row for each direction of the field.", "The structure's stability wasn't tested in HSE06.", "The remaining notes are on the crystal's structure and ground state.", "The gap in r²SCAN is typically 20 to 30% too narrow, by our tests."], "caution": "Some of these results are doubtful; see the notes after them.", "values": {"electronic_permittivity": 7.35, "refractive_index": 2.71, "principal_refractive_indices": [2.68, 2.726, 2.726], "birefringence": 0.046, "reflectance_below_the_gap": 0.213, "electronic_polarisability_Å3_per_formula_unit": 21.5, "electronic_permittivity_tensor": [[7.43, 0, 0], [0, 7.43, 0], [0, 0, 7.18]], "born_charges_e": [{"site": "Ca", "mean": 2.28, "tensor": [[2.38, 0, 0], [0, 2.38, 0], [0, 0, 2.06]]}, {"site": "Mg", "mean": 2.3, "tensor": [[2.86, 0, 0], [0, 1.6, 0], [0, 0, 2.43]]}, {"site": "As", "mean": -3.03, "tensor": [[-3.07, 0, 0], [0, -3.07, 0], [0, 0, -2.94]]}, {"site": "O", "mean": -3.09}]}, "structure": {"cell": {"a": 4.208, "c": 14.993}, "sites": [["Ca", "4e", 0, 0, 0.1655], ["Mg", "4c", 0, 0.5, 0], ["As", "4e", 0, 0, 0.3698], ["O", "2a", 0, 0, 0]], "relaxed_in": "r²SCAN", "starting_structure": "a calculated one, made by putting other elements into a structure from the Materials Project or the Crystallography Open Database and relaxing it with the learned potential PET-OMat"}, "ground_state": {"method": "r²SCAN", "program": "dft", "energy_above_hull_meV_per_atom": 12, "magnetic_order": "none"}, "notes_on_the_results": {"notes": ["Those differ slightly, which adds to the error of any difference between the runs, and can by itself fail a check.", "The field's first k-mesh was too coarse, so HSE06's response is from a finer one.", "Where the gap without exact exchange is narrow or closed, as it is here, HSE06's electronic permittivity can be far off."]}, "run_times": {"this_property": ["HSE06 single point (7 atoms, 75 k-points): 14 s on 16 vCPUs (Intel Xeon).", "HSE06 DFPT permittivity and Born charges with their ground state (7 atoms, 75 k-points): 2.9 min on 16 vCPUs (AMD EPYC).", "r²SCAN DFPT permittivity and Born charges with their ground state (7 atoms, 75 k-points): 83 s on 4 vCPUs (Intel Xeon).", "r²SCAN DFPT permittivity and Born charges with their ground state (7 atoms, 243 k-points, 576-point k-mesh for the density and further k-points of its own for the field's response): 32 s on 16 vCPUs (AMD EPYC).", "HSE06 DFPT permittivity and Born charges with their ground state (7 atoms, 243 k-points, further k-points of its own for the field's response): 2.3 min on 32 vCPUs (Intel Xeon).", "Together these used 2.3 vCPU-hours."]}}